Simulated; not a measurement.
{"formula": "LaPS", "space_group": "Pnma", "property": "phonon spectrum", "method": {"name": "harmonic phonons by finite displacements in r²SCAN", "program": "The DFT code for the forces and phonopy 4.13 for the interpolation, with our own scripts for the force constants and sums", "known_error": "In our tests of r²SCAN on insulators without moments, the highest optical frequency at Γ, without any longitudinal shift, was typically 1.3% from the measured one (91 crystals) and the entropy at 298 K 1.2% (62), with nine in ten within about 6 and 4%, but one soft polar mode was 30% too low."}, "notes": ["The force constants are from frozen waves at 8 distinct wavevectors, on a superlattice that is at least 11 Å across.", "The LO–TO splitting is from Born charges and ε∞ found by perturbation theory with r²SCAN.", "The sums over the modes are given whether or not the crystal survives to each temperature, and leave out anharmonicity and thermal expansion.", "An instability between the calculated wavevectors could be missed, as could a weak one to a uniform strain.", "The Debye temperature is that of a Debye spectrum with the same mean frequency, and can lie far from the usual one, which rests on the sound waves.", "The dispersion's lines are in the reciprocal axes of the conventional cell, and run from Γ up to the wave that doubles the primitive cell. A point with * is interpolated, which is least sure for the lowest branches, and can make a real mode imaginary. At ζ = 0 the longitudinal modes have their shift for that direction.", "Wavevectors q are in the reciprocal axes of the conventional cell."], "caution": "The crystal's structure or ground state is in some doubt; see the notes after the results.", "structure": {"cell": {"a": 5.737, "b": 5.636, "c": 17.342}, "sites": [["La", "4c", 0.0163, 0.25, 0.1374], ["La", "4c", 0.483, 0.25, 0.8504], ["P", "8d", 0.1879, 0.0497, 0.503], ["S", "4c", 0.0144, 0.25, 0.311], ["S", "4c", 0.4876, 0.25, 0.6801]], "relaxed_in": "r²SCAN", "starting_structure": "a calculated one from the Materials Project"}, "values": {"has_imaginary_modes": false, "highest_frequency_cm-1": 443, "optical_frequencies_at_gamma_cm-1": [44, 45, 53, 56, 72, 75, 82, 87, 88, 91, 94, 103, 111, 112, 114, 115, 115, 117, 118, 122, 122, 122, 127, 127, 140, 169, 169, 174, 174, 197, 208, 212, 213, 213, 214, 216, 219, 219, 222, 222, 223, 224, 225, 225, 227, 228, 228, 230, 236, 237, 242, 244, 246, 246, 249, 251, 251, 251, 263, 264, 266, 358, 358, 384, 384, 418, 418, 443, 443], "frequencies_at_zone_boundary_cm-1": {"q = (0, 0, 1/2)": [25, 25, 26, 26, 49, 49, 67, 67, 69, 69, 88, 88, 91, 91, 112, 112, 116, 116, 116, 116, 118, 118, 125, 125, 125, 125, 129, 129, 169, 169, 174, 174, 209, 209, 213, 213, 214, 214, 219, 219, 222, 222, 224, 224, 225, 225, 226, 226, 228, 228, 237, 237, 242, 242, 246, 246, 250, 250, 251, 251, 263, 263, 266, 266, 358, 358, 384, 384, 418, 418, 443, 443], "q = (1/2, 0, 1/2)": [63, 63, 74, 74, 75, 75, 87, 87, 92, 92, 98, 98, 104, 104, 110, 110, 112, 112, 118, 118, 124, 124, 131, 131, 144, 144, 145, 145, 185, 185, 191, 191, 193, 193, 208, 208, 209, 209, 213, 213, 219, 219, 219, 219, 227, 227, 228, 228, 235, 235, 242, 242, 242, 242, 245, 245, 258, 258, 258, 258, 270, 270, 276, 276, 358, 358, 384, 384, 422, 422, 442, 442], "q = (1/2, 0, 0)": [66, 66, 74, 74, 77, 77, 86, 86, 88, 88, 97, 97, 105, 105, 111, 111, 112, 112, 120, 120, 123, 123, 133, 133, 139, 139, 147, 147, 185, 185, 191, 191, 193, 193, 207, 207, 209, 209, 214, 214, 218, 218, 220, 220, 225, 225, 229, 229, 235, 235, 241, 241, 242, 242, 246, 246, 258, 258, 259, 259, 270, 270, 276, 276, 358, 358, 384, 384, 422, 422, 442, 442], "q = (0, 1/2, 0)": [67, 67, 81, 81, 85, 85, 86, 86, 87, 87, 95, 95, 106, 106, 111, 111, 134, 134, 134, 134, 136, 136, 141, 141, 144, 144, 144, 144, 175, 175, 189, 189, 190, 190, 203, 203, 206, 206, 207, 207, 210, 210, 213, 213, 221, 221, 222, 222, 229, 229, 232, 232, 236, 236, 248, 248, 264, 264, 273, 273, 274, 274, 287, 287, 388, 388, 388, 388, 427, 427, 428, 428], "q = (0, 1/2, 1/2)": [71, 71, 76, 76, 83, 83, 84, 84, 94, 94, 96, 96, 106, 106, 109, 109, 133, 133, 133, 133, 139, 139, 141, 141, 141, 141, 145, 145, 174, 174, 188, 188, 191, 191, 203, 203, 206, 206, 207, 207, 208, 208, 217, 217, 221, 221, 223, 223, 228, 228, 231, 231, 236, 236, 248, 248, 264, 264, 271, 271, 275, 275, 286, 286, 388, 388, 388, 388, 427, 427, 428, 428], "q = (1/2, 1/2, 0)": [82, 82, 82, 82, 93, 93, 93, 93, 97, 97, 97, 97, 102, 102, 102, 102, 149, 149, 149, 149, 162, 162, 162, 162, 168, 168, 168, 168, 181, 181, 181, 181, 195, 195, 195, 195, 208, 208, 208, 208, 211, 211, 211, 211, 220, 220, 220, 220, 233, 233, 233, 233, 245, 245, 245, 245, 274, 274, 274, 274, 291, 291, 291, 291, 387, 387, 387, 387, 429, 429, 429, 429], "q = (1/2, 1/2, 1/2)": [82, 82, 82, 82, 93, 93, 93, 93, 97, 97, 97, 97, 102, 102, 102, 102, 149, 149, 149, 149, 162, 162, 162, 162, 168, 168, 168, 168, 181, 181, 181, 181, 196, 196, 196, 196, 206, 206, 206, 206, 214, 214, 214, 214, 220, 220, 220, 220, 233, 233, 233, 233, 245, 245, 245, 245, 274, 274, 274, 274, 291, 291, 291, 291, 387, 387, 387, 387, 429, 429, 429, 429]}, "dispersion_cm-1": {"(ζ, 0, 0)": {"ζ = 0": [0, 0, 0, 44, 45, 53, 56, 72, 75, 82, 87, 88, 91, 94, 103, 111, 112, 114, 115, 117, 117, 118, 122, 122, 125, 127, 127, 140, 169, 169, 174, 195, 197, 208, 212, 213, 213, 214, 216, 219, 219, 222, 222, 223, 223, 225, 225, 227, 228, 230, 235, 237, 239, 244, 246, 246, 249, 251, 251, 251, 263, 264, 266, 276, 358, 358, 384, 385, 418, 418, 443, 443], "ζ = 1/4*": [36, 41, 60, 68, 68, 69, 73, 81, 85, 87, 90, 96, 98, 105, 106, 110, 110, 111, 113, 117, 121, 122, 128, 129, 133, 134, 136, 141, 179, 181, 181, 191, 193, 203, 207, 208, 211, 213, 216, 216, 220, 221, 222, 224, 224, 224, 226, 228, 229, 231, 233, 242, 243, 244, 244, 248, 253, 254, 261, 261, 262, 262, 268, 278, 358, 358, 384, 384, 420, 420, 442, 442], "ζ = 1/2": [66, 66, 74, 74, 77, 77, 86, 86, 88, 88, 97, 97, 105, 105, 111, 111, 112, 112, 120, 120, 123, 123, 133, 133, 139, 139, 147, 147, 185, 185, 191, 191, 193, 193, 207, 207, 209, 209, 214, 214, 218, 218, 220, 220, 225, 225, 229, 229, 235, 235, 241, 241, 242, 242, 246, 246, 258, 258, 259, 259, 270, 270, 276, 276, 358, 358, 384, 384, 422, 422, 442, 442]}, "(0, ζ, 0)": {"ζ = 0": [0, 0, 0, 44, 45, 53, 56, 72, 75, 82, 87, 88, 91, 94, 103, 111, 114, 115, 115, 117, 118, 118, 122, 122, 123, 127, 127, 140, 169, 169, 174, 174, 197, 208, 212, 213, 213, 214, 216, 219, 219, 222, 222, 223, 225, 225, 227, 228, 228, 230, 235, 237, 242, 244, 246, 246, 249, 251, 251, 251, 258, 263, 266, 284, 358, 358, 384, 385, 418, 418, 443, 443], "ζ = 1/4*": [38, 45, 60, 70, 72, 74, 82, 82, 88, 88, 90, 93, 105, 106, 108, 112, 112, 115, 119, 126, 127, 128, 129, 133, 136, 137, 139, 141, 174, 174, 174, 175, 193, 195, 203, 205, 207, 210, 212, 217, 217, 218, 220, 222, 222, 223, 226, 228, 231, 234, 234, 235, 235, 241, 245, 248, 248, 250, 262, 265, 267, 275, 277, 288, 371, 371, 388, 388, 420, 420, 439, 439], "ζ = 1/2": [67, 67, 81, 81, 85, 85, 86, 86, 87, 87, 95, 95, 106, 106, 111, 111, 134, 134, 134, 134, 136, 136, 141, 141, 144, 144, 144, 144, 175, 175, 189, 189, 190, 190, 203, 203, 206, 206, 207, 207, 210, 210, 213, 213, 221, 221, 222, 222, 229, 229, 232, 232, 236, 236, 248, 248, 264, 264, 273, 273, 274, 274, 287, 287, 388, 388, 388, 388, 427, 427, 428, 428]}, "(0, 0, ζ)": {"ζ = 0": [0, 0, 0, 44, 45, 53, 56, 72, 75, 82, 87, 88, 91, 94, 103, 111, 112, 114, 115, 115, 118, 119, 122, 122, 122, 127, 127, 140, 169, 169, 174, 174, 208, 212, 213, 213, 214, 214, 219, 219, 222, 222, 223, 223, 225, 225, 227, 228, 228, 230, 235, 235, 242, 244, 246, 246, 249, 251, 251, 251, 263, 264, 266, 266, 358, 358, 385, 385, 418, 418, 443, 443], "ζ = 1/4*": [13, 13, 25, 37, 38, 59, 61, 68, 73, 73, 87, 88, 91, 91, 112, 113, 113, 115, 115, 116, 117, 118, 120, 124, 124, 127, 127, 137, 169, 169, 174, 174, 208, 211, 213, 213, 214, 214, 219, 219, 222, 222, 223, 224, 225, 225, 226, 227, 228, 229, 236, 236, 242, 243, 246, 246, 249, 251, 251, 251, 263, 263, 266, 266, 358, 358, 385, 385, 418, 418, 443, 443], "ζ = 1/2": [25, 25, 26, 26, 49, 49, 67, 67, 69, 69, 88, 88, 91, 91, 112, 112, 116, 116, 116, 116, 118, 118, 125, 125, 125, 125, 129, 129, 169, 169, 174, 174, 209, 209, 213, 213, 214, 214, 219, 219, 222, 222, 224, 224, 225, 225, 226, 226, 228, 228, 237, 237, 242, 242, 246, 246, 250, 250, 251, 251, 263, 263, 266, 266, 358, 358, 384, 384, 418, 418, 443, 443]}}, "density_of_states": {"bin_width_cm-1": 25, "percent_of_modes": [0, 1, 4, 12, 9, 10, 4, 8, 17, 14, 7, 4, 0, 0, 2, 4, 2, 3]}, "mean_frequency_cm-1": 201, "mean_frequency_by_element_cm-1": {"La": 117, "P": 261, "S": 224}, "debye_temperature_of_the_mean_frequency_K": 385, "widest_gap_cm-1": 66, "branch_groups": [{"branches": 64, "range_cm-1": [0, 292], "kinetic_energy_percent": {"La": 37, "S": 37, "P": 25}}, {"branches": 4, "range_cm-1": [358, 390], "kinetic_energy_percent": {"P": 100}}, {"branches": 4, "range_cm-1": [418, 443], "kinetic_energy_percent": {"P": 100}}], "zero_point_energy_meV_per_atom": 37.3, "vibrational_free_energy_meV_per_atom": {"50 K": 37, "100 K": 34, "200 K": 18, "298 K": -8, "600 K": -131, "1000 K": -352}, "vibrational_entropy_J_per_K_mol_atoms": {"50 K": 2.5, "100 K": 9.1, "200 K": 21.2, "298 K": 29.9, "600 K": 46.5, "1000 K": 59.1}, "isochoric_heat_capacity_J_per_K_mol_atoms": {"50 K": 5.6, "100 K": 13.7, "200 K": 20.6, "298 K": 22.8, "600 K": 24.4, "1000 K": 24.7}, "isochoric_specific_heat_at_298_K_J_per_g_K": 0.338, "mean_on_site_force_constant_N_per_m": {"La": 129, "P": 147, "S": 99}, "rms_displacement_along_one_axis_at_298_K_Å": {"La": 0.078, "P": 0.088, "S": 0.084}, "rms_displacement_along_one_axis_at_0_K_Å": {"La": 0.035, "P": 0.051, "S": 0.051}, "rms_displacement_by_axis_at_298_K_Å": {"La": {"a": 0.075, "b": 0.072, "c": 0.086}, "P": {"a": 0.088, "b": 0.086, "c": 0.089}, "S": {"a": 0.084, "b": 0.079, "c": 0.089}}}, "ground_state": {"method": "r²SCAN", "program": "dft", "energy_above_hull_meV_per_atom": 0, "magnetic_order": "none"}, "notes_on_the_results": {"notes": ["The optical frequencies at Γ are without the shift of the longitudinal modes, which takes none above the highest.", "The zone's boundary is listed only where a wave doubles the cell. The softest mode there has 71% of its kinetic energy on La, 16% on S and 13% on P, and moves the atoms mostly along a.", "The remaining notes are on the crystal's structure and ground state.", "Learned potentials relaxed some other structures of this formula and put them higher, and DFT didn't calculate them, so one may still be lower.", "In r²SCAN, a gap as narrow as this crystal's is often half the real one, or less."]}, "run_times": {"this_property": ["r²SCAN single point, 94 runs: from 18 s (24 atoms, 96 k-points) to 99 s (48 atoms, 48 k-points) on 16 vCPUs (AMD EPYC), summing to 1.9 h.", "r²SCAN DFPT permittivity and Born charges with their ground state (24 atoms, 50 k-points, further k-points of its own for the field's response): 2.2 min on 16 vCPUs (AMD EPYC).", "phonopy, phonon spectrum and thermal properties from given force constants (24 atoms): 7 s on 4 vCPUs (Intel Xeon).", "phonopy, phonon density of states from given force constants (24 atoms): 2 s on 4 vCPUs (Intel Xeon).", "phonopy, phonon dispersion from given force constants (24 atoms): 2 s on 4 vCPUs (Intel Xeon).", "Together these used 30 vCPU-hours."]}}